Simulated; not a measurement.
{"series": "Sharp joins of Mo and NiAl", "what_changes": "their faces or their orientation, and with those the strains of the match", "about": "These values are gathered from the members' own records, and the series may have further members that aren't given here. A pair of members is compared in the methods that have both. The methods disagree on it if two put it in opposite orders, each by more than any stated margin, and it's otherwise too close to tell if one is within that margin. Signs are counted likewise. A percentage is null where the mean size is within the margin. Agreement between methods doesn't show that they're right.", "quantities": [{"quantity": "the specific resistance at 300 K, in fΩ m²", "methods_and_checks": ["Landauer transmission at zero bias between perfect leads, by plane-wave DFT, with every method on one structure. The value is 1/G − (1/G₁ + 1/G₂)/2, where G₁ and G₂ are the ballistic conductances of the two leads alone. This method missed its lab check. On sharp joins of 27 pairs of elemental metals, the main method differed from the resistances measured in cold, mostly sputtered multilayers by a factor of 1.8 on average, with 16 too high, and several off by over threefold. A magnet counted by a quarter of the sum of its two spins' resistances. Without the 4 pairs that mix most in those samples the mean factor was 1.6. Where two pairs' measurements differ by over 75%, it ordered them rightly 83% of the time. Through a layer of h-BN it was many orders of magnitude under the one measurement, whose transferred sheet may not have been in clean contact. We found no usable measurement for a conducting liner, a residue or a compound's join."], "members": [{"member": "Mo(001) | Al-terminated NiAl(001)", "note": "4:5 cells of Mo:NiAl, with their closest rows 27° apart and strains of up to 0.8%.", "r²SCAN": 1.92, "PBEsol": 1.82, "LAK": 2.02}, {"member": "Mo(001) | Ni-terminated NiAl(001)", "note": "4:5 cells of Mo:NiAl, with their closest rows 27° apart and strains of up to 0.8%.", "r²SCAN": 2.24, "PBEsol": 2.1, "LAK": 2.35}, {"member": "Mo(110) | NiAl(110)", "note": "6:4 cells of Mo:NiAl, with their closest rows 16° apart and strains of up to 2.5%.", "r²SCAN": 1.67, "PBEsol": 1.61, "LAK": 1.75}, {"member": "Mo(110) | NiAl(110), in a second orientation", "note": "15:9 cells of Mo:NiAl, with their closest rows 23° apart and strains of up to 1.3%. Other forms, in r²SCAN: 1.35 (0.02 J/m² higher).", "r²SCAN": 1.36, "PBEsol": 1.32, "LAK": 1.41}], "agreement": {"margin": 0.02, "all methods": {"on_each_member's_sign": {"agree": 4, "disagree": 0}, "on_each_pair's_order": {"agree": 6, "disagree": 0}}, "PBEsol against r²SCAN": {"on_each_member's_sign": {"agree": 4, "disagree": 0}, "on_each_pair's_order": {"agree": 6, "disagree": 0}, "mean_difference": -0.085, "mean_absolute_difference_as_percent_of_the_mean_size": 4.7, "mean_absolute_difference_in_changes_between_members_as_percent_of_their_mean_size": 11.8}, "LAK against r²SCAN": {"on_each_member's_sign": {"agree": 4, "disagree": 0}, "on_each_pair's_order": {"agree": 6, "disagree": 0}, "mean_difference": 0.085, "mean_absolute_difference_as_percent_of_the_mean_size": 4.7, "mean_absolute_difference_in_changes_between_members_as_percent_of_their_mean_size": 6.9}}}, {"quantity": "the work of adhesion (the least, where several interfaces were parted), in J/m²", "methods_and_checks": ["Plane-wave DFT, at 0 K, with the other methods as single points. Works of adhesion missed our lab check, on 12 similar pairs, nearly all with Cu. Clean cells at 0 K differed from the measurements, most of which were made hot, by 99% of their size on average (10 too high)."], "members": [{"member": "Mo(001) | Al-terminated NiAl(001)", "note": "4:5 cells of Mo:NiAl, with their closest rows 27° apart and strains of up to 0.8%.", "r²SCAN": 3.6, "PBEsol": 3.7, "RPBE": 3.06}, {"member": "Mo(001) | Ni-terminated NiAl(001)", "note": "4:5 cells of Mo:NiAl, with their closest rows 27° apart and strains of up to 0.8%.", "r²SCAN": 4.08, "PBEsol": 4.4, "RPBE": 3.34}, {"member": "Mo(110) | NiAl(110)", "note": "6:4 cells of Mo:NiAl, with their closest rows 16° apart and strains of up to 2.5%.", "r²SCAN": 3.7, "PBEsol": 3.88, "RPBE": 3.1}, {"member": "Mo(110) | NiAl(110), in a second orientation", "note": "15:9 cells of Mo:NiAl, with their closest rows 23° apart and strains of up to 1.3%.", "r²SCAN": 3.56, "PBEsol": 3.73, "RPBE": 2.97}], "agreement": {"margin": 0.05, "all methods": {"on_each_member's_sign": {"agree": 4, "disagree": 0}, "on_each_pair's_order": {"agree": 4, "disagree": 0, "too_close_to_tell": 2}}, "PBEsol against r²SCAN": {"on_each_member's_sign": {"agree": 4, "disagree": 0}, "on_each_pair's_order": {"agree": 5, "disagree": 0, "too_close_to_tell": 1}, "mean_difference": 0.193, "mean_absolute_difference_as_percent_of_the_mean_size": 5.2, "mean_absolute_difference_in_changes_between_members_as_percent_of_their_mean_size": 40.4}, "RPBE against r²SCAN": {"on_each_member's_sign": {"agree": 4, "disagree": 0}, "on_each_pair's_order": {"agree": 4, "disagree": 0, "too_close_to_tell": 2}, "mean_difference": -0.618, "mean_absolute_difference_as_percent_of_the_mean_size": 16.5, "mean_absolute_difference_in_changes_between_members_as_percent_of_their_mean_size": 36.7}}}]}